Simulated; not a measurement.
{"formula": "ZnAu2F8", "space_group": "P2_1/c", "property": "pair of antisites", "of": {"defect": "Au and Zn on each other's sites", "charge": 0}, "method": {"name": "r²SCAN supercell, relaxed in a fixed cell", "program": "dft", "known_error": "It wasn't checked against measurement; in our tests larger cells changed it by up to 0.52 eV, and may change it by more where the two atoms aren't neighbours or leave their sites."}, "notes": ["Two nearby atoms of unlike elements, from among Au and Zn, were exchanged in a supercell of 88 atoms that repeats every 11.0 Å, and all atoms were relaxed in the fixed cell.", "Only the neutral defect was calculated, though in a crystal with a gap a charged one may cost less.", "The values leave out spin–orbit coupling.", "The remaining notes are on the crystal's structure and ground state.", "In our tests on compounds of Rh, Ir, Pd, Pt or Au with oxygen or a halogen, the gap in r²SCAN was typically 30 to 50% narrower than HSE06's, which may itself be too wide."], "caution": "The crystal's structure or ground state is in some doubt; see the notes after the results.", "structure": {"cell": {"a": 5.517, "b": 5.509, "c": 10.777, "beta": 109.73}, "sites": [["Zn", "2a", 0, 0, 0], ["Au", "4e", 0.3673, 0.2057, 0.3367], ["F", "4e", 0.0674, 0.1004, 0.1914], ["F", "4e", 0.1657, 0.2052, 0.4561], ["F", "4e", 0.329, 0.6902, 0.5199], ["F", "4e", 0.4357, 0.7006, 0.2783]], "relaxed_in": "r²SCAN", "starting_structure": "a measured one from the Crystallography Open Database"}, "values": {"energy_to_exchange_two_nearby_atoms_eV": 2.19}, "ground_state": {"method": "r²SCAN", "program": "dft", "energy_above_hull_meV_per_atom": 0, "magnetic_order": "none"}, "notes_on_the_results": {"notes": ["The cheapest pair is Au–Zn (3.71 Å), whose exchange takes 2.19 eV.", "The mean distance to the atoms that were nearest to each site goes from 1.94 to 1.97 Å with Zn on Au's site (4 F, which end at 1.83 to 2.24 Å) and from 2.03 to 2.17 Å with Au on Zn's site (6 F, which end at 1.91 to 2.56 Å). Those atoms are each site's nearest before the swap, and needn't be so afterwards. The distances that shorten by 0.4 Å or more, to under 3.6 Å, are 1 F–Zn from 2.85 to 2.22 Å, 1 Au–F from 3.41 to 2.99 Å, 2 F–F from 3.87 to 3.38 Å and 1 F–F from 4.03 to 3.52 Å. One F atom moves by 0.7 Å.", "The crystal's gap in r²SCAN is 2.31 eV, and the swap leaves 2.0 electrons in it, about 0.4 eV above the valence band, and 2.0 empty states in it, about 1.1 eV above the valence band. Further empty levels lie down to about 0.2 eV under the conduction band, and further filled levels lie up to about 0.3 eV above the valence band.", "A learned potential (PET-OMat) gave DFT its first guesses. It also pushed the atoms around this pair to look for other minima, and the lowest that it reached in that way led DFT to the same energy as another starting structure. Also relaxed: Au–Zn (3.69 Å), 0.06 eV higher; Au–Zn (3.50 Å), 0.16 eV higher.", "The remaining notes are on the crystal's structure and ground state.", "Learned potentials relaxed some other structures of this formula and put them higher, and DFT didn't calculate them, so one may still be lower."]}, "run_times": {"this_property": ["The learned potential PET-OMat, relaxations of a supercell with an antisite pair (88 atoms, 3 defect positions): 99 s on 16 vCPUs (Intel Xeon).", "r²SCAN relaxation in a fixed cell, 6 runs (88 atoms, 6 k-points): from 41 s to 1.8 min (both of those: 6 steps) on 16 vCPUs, summing to 5.8 min.", "r²SCAN single point, 12 runs (88 atoms): from 43 s to 75 s (both of those: 6 k-points, spin-polarised) on 16 vCPUs, summing to 11 min.", "r²SCAN single point, 2 runs (22 atoms): 12 s (24 k-points) and 21 s (72 k-points) on 4 vCPUs (AMD EPYC).", "Together these used 5.1 vCPU-hours.", "Its runs, timed or not, include those on the perfect crystal."]}}